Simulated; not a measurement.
{"formula": "Nb2MoO8", "space_group": "P1", "property": "point defect", "of": {"defect": "O vacancy", "site": ["O", "1a", 0.9983, 0.5542, 0.0014]}, "method": {"name": "DD-RSH-CAM supercell at one k-point, with the atoms held where r²SCAN left them after a search in PBEsol, and corrected for its size", "program": "VASP 6.6.1, with our DFT code for the band gap and the permittivities, and pydefect 0.10.1 for the correction", "known_error": "Seven anion vacancies' levels were 0.2 eV from measured ones on average."}, "notes": ["The remaining notes are on the crystal's structure and ground state.", "The gap in r²SCAN is typically 20 to 30% too narrow, by our tests."], "caution": "Some of these results are doubtful; see the notes after them.", "structure": {"cell": {"a": 3.855, "b": 3.982, "c": 10.274, "alpha": 89.59, "beta": 79.19, "gamma": 89.85}, "sites": [["Nb", "1a", 0, 0, 0], ["Nb", "1a", 0.3686, 0.1323, 0.2625], ["Mo", "1a", 0.2764, 0.1532, 0.6317], ["O", "1a", 0.1059, 0.0658, 0.8135], ["O", "1a", 0.238, 0.5828, 0.6315], ["O", "1a", 0.2877, 0.0742, 0.4492], ["O", "1a", 0.3681, 0.5784, 0.2603], ["O", "1a", 0.4761, 0.0607, 0.0486], ["O", "1a", 0.7226, 0.0939, 0.6315], ["O", "1a", 0.8936, 0.072, 0.2135], ["O", "1a", 0.9983, 0.5542, 0.0014]], "relaxed_in": "r²SCAN", "starting_structure": "a calculated one from the Alexandria database"}, "values": {"host_band_gap_eV": 4.36, "stable_charges": [2, 1, 0], "further_charges_may_be_stable": true, "transition_levels": [{"charges": "+2/+1", "above_valence_band_eV": 3.64, "below_conduction_band_eV": 0.72}, {"charges": "+1/0", "above_valence_band_eV": null, "below_conduction_band_eV": null}]}, "ground_state": {"method": "r²SCAN", "program": "our DFT code", "energy_above_hull_meV_per_atom": 14, "magnetic_order": "none"}, "notes_on_the_results": {"notes": ["Charges from +2 to 0 were calculated, in a supercell of 88 atoms whose images lie 11.1 Å apart. There, at one mean-value k-point, away from Γ, VASP relaxed eight defect structures with PBEsol, and then, with r²SCAN, the best at each charge that the defect held. A relaxation stops, often at its first step in the second functional, once it is predicted to gain under 4 meV more in the first or 8 meV in the second, and that gain is counted. One that runs out of steps may have up to 50 meV left. The size correction (after Kumagai and Oba) uses a static permittivity of 11 to 36 by axis. Of three sites it is on the one that is lowest at a charge of +2, by 0.34 and 2.36 eV in PBEsol. Its other charges were started only there, and on another site its levels may differ. Of the eight sites that O has, only three were calculated.", "VASP then ran DD-RSH-CAM on two of the defect's structures and on the perfect cell, with the atoms held. Those are the states that were stable in r²SCAN or might become so, and the hybrid hasn't tested any other charge. The valence-band top is the perfect cell's highest level, moved by r²SCAN's step from its k-point to the true top, and the gap of 4.4 eV is DD-RSH-CAM's by our DFT code. DD-RSH-CAM's share of exact exchange falls from 100% at short range to 20% at long range, which is the inverse of the crystal's electronic permittivity, and is half way between at 0.4 Å. Where a band edge is made of d levels whose shell isn't full, DD-RSH-CAM's gap can be far too wide: by 1 to 3 eV in the monoxides from MnO to NiO (Liu et al., 2020, J. Phys.: Condens. Matter 32, 015502). In our tests it is 0.7 eV too wide in TiO₂, whose shell is empty, and in LiCoO₂, whose cobalt has no moment, it is 6.5 eV where HSE06 gives 4.2.", "As the Fermi level rises through the gap, the defect's charge goes from +2 to +1, then 0. (+2/+1) lies 3.64 eV above the valence-band top and 0.72 eV below the conduction-band bottom. (+1/0) isn't settled: at a charge of 0, a further electron may well be held like the one before it, but this method can't show by how much. It isn't known whether the defect can turn negative.", "Counting from the valence-band top, the study from r²SCAN's energies, in HSE06's gap of 3.3 eV, has (+2/+1) at 2.68 eV; (+1/0) not settled. That puts (+2/+1) 0.61 eV below HSE06's conduction-band bottom. That study's energy at a charge of +1 isn't plain r²SCAN's, whose self-interaction tends to spread a carrier. The trapped electron's energy is taken from its orbital, as calculated in the same structure without that carrier. Not all of that study's levels are settled.", "At a charge of +2, its nearest Nb (at first 1.78 Å away) moves about 0.6 Å outwards. At a charge of +1, with one unpaired electron and 62% of the atoms' spin on one Mo, its nearest Nb (at first 1.78 Å away) moves about 0.6 Å outwards.", "At a charge of +1, DD-RSH-CAM leaves a force of 2.2 eV/Å, net of any in the perfect cell, on an atom, so that state might gain up to some tenths of an eV by relaxing. With self-interaction taken out, the study in r²SCAN traps an electron 0.61 eV from the conduction-band bottom, at a charge of +1. Methods can differ by half an eV or more on such a carrier, even on one structure."]}, "run_times": {"this_property": ["Our DFT code, r²SCAN DFPT permittivity and Born charges with their ground state (11 atoms, 112 k-points, further k-points of its own for the field's response): 19 s on 16 vCPUs (AMD EPYC).", "Our DFT code, RPA@r²SCAN dielectric matrix at one q-point with its ground state (11 atoms, 4 k-points, 646 empty bands, 150 eV screening cutoff): 16 s on 16 vCPUs (AMD EPYC).", "Our DFT code, DD-RSH-CAM single point (11 atoms, 60 k-points): 69 s on 16 vCPUs (AMD EPYC).", "Our DFT code, DD-RSH-CAM's screened stand-in single point with band energies (11 atoms, 60 k-points, bands at 4 k-points): 2.0 min on 16 vCPUs (AMD EPYC).", "Our DFT code, r²SCAN single point (11 atoms, 60 k-points): 9 s on 4 vCPUs (AMD EPYC).", "Our DFT code, HSE06 single point with band energies (11 atoms, 60 k-points, bands at 4 k-points): 82 s on 16 vCPUs (AMD EPYC).", "Our DFT code, r²SCAN single point with band energies (11 atoms, 128 k-points, bands at 4 k-points): 18 s on 4 vCPUs (AMD EPYC).", "Our DFT code, r²SCAN DFPT Γ-point phonons, permittivity and Born charges with their ground state (11 atoms, 112 k-points, further k-points of its own for the field's response): 43 s on 16 vCPUs (AMD EPYC).", "pydefect, finite-size charge corrections, 12 runs: 2 to 8 s each on 4 vCPUs, summing to 39 s.", "Its runs, timed or not, include those on the perfect crystal, and the semilocal search for the defect's structures."]}}